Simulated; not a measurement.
{"series": "ZrO2 with 2 X on cation sites, 1 Ce on cation sites and 1 anion vacancy, in a cell of 32 formula units, stress-free", "what_changes": "the element X", "about": "These values are gathered from the members' own records, and the series may have further members that aren't given here. A pair of members is compared in the methods that have both. The methods disagree on it if two put it in opposite orders, each by more than any stated margin, and it's otherwise too close to tell if one is within that margin. Signs are counted likewise. A percentage is null where the mean size is within the margin. Agreement between methods doesn't show that they're right.", "quantities": [{"quantity": "the monoclinic (P2₁/c) phase's energy over the polar phase's, in meV per formula unit", "methods_and_checks": ["DFT, from structures that the learned potential PET-MAD proposed. Each semilocal functional has its own relaxations, and any other method is a single point on those of r²SCAN+rVV10. The nearest checks against measurements follow, for r²SCAN+rVV10. The tetragonal phase's energy over the monoclinic's at 0 K, against the heats of that change in hot HfO2 and ZrO2: 28% too high on 2 values (mark 30%); the change is 98% off. This missed our marks. Whether the dopants with which one lab found a high remanent polarisation (Y, La, Sr, Ba, Nd, Sm and Er) favour polar over monoclinic HfO2, at 6.25%, more than those with a low one (Al, Ga, In, Mg, Co and Ni): 42 of 42 pairs go the right way. This met our marks. The order within either group wasn't tested. Which way HfO2's phases move with more Y, Sr, Ba, Mg or Ce, against experiment: 5 of 6 go the right way. This met our marks. The wrong one is Mg's."], "members": [{"member": "Al", "r²SCAN+rVV10": -24.2, "r²SCAN": -38.6, "PBEsol": -42.2, "LDA": -30.1, "HSE06": -52.9}, {"member": "Y", "r²SCAN+rVV10": -15.7, "r²SCAN": -30.5, "PBEsol": -31.9, "LDA": -18.5, "HSE06": -41.9}, {"member": "La", "r²SCAN+rVV10": -7.6, "r²SCAN": -20.7, "PBEsol": -22.4, "LDA": -9.6, "HSE06": -28.9}, {"member": "Gd", "r²SCAN+rVV10": -12.9, "r²SCAN": -27.3, "PBEsol": -28.9, "LDA": -15.8, "HSE06": -37.8}], "agreement": {"margin": 2.0, "all methods": {"on_each_member's_sign": {"agree": 4, "disagree": 0}, "on_each_pair's_order": {"agree": 6, "disagree": 0}}, "r²SCAN against r²SCAN+rVV10": {"on_each_member's_sign": {"agree": 4, "disagree": 0}, "on_each_pair's_order": {"agree": 6, "disagree": 0}, "mean_difference": -14.2, "mean_absolute_difference_as_percent_of_the_mean_size": 93.9, "mean_absolute_difference_in_changes_between_members_as_percent_of_their_mean_size": 9.7}, "PBEsol against r²SCAN+rVV10": {"on_each_member's_sign": {"agree": 4, "disagree": 0}, "on_each_pair's_order": {"agree": 6, "disagree": 0}, "mean_difference": -16.2, "mean_absolute_difference_as_percent_of_the_mean_size": 107.6, "mean_absolute_difference_in_changes_between_members_as_percent_of_their_mean_size": 18.6}, "LDA against r²SCAN+rVV10": {"on_each_member's_sign": {"agree": 4, "disagree": 0}, "on_each_pair's_order": {"agree": 6, "disagree": 0}, "mean_difference": -3.4, "mean_absolute_difference_as_percent_of_the_mean_size": 22.5, "mean_absolute_difference_in_changes_between_members_as_percent_of_their_mean_size": 22.4}, "HSE06 against r²SCAN+rVV10": {"on_each_member's_sign": {"agree": 4, "disagree": 0}, "on_each_pair's_order": {"agree": 6, "disagree": 0}, "mean_difference": -25.3, "mean_absolute_difference_as_percent_of_the_mean_size": 167.4, "mean_absolute_difference_in_changes_between_members_as_percent_of_their_mean_size": 44.7}}}, {"quantity": "the tetragonal (P4₂/nmc) phase's energy over the polar phase's, in meV per formula unit", "methods_and_checks": ["DFT, from structures that the learned potential PET-MAD proposed. Each semilocal functional has its own relaxations, and any other method is a single point on those of r²SCAN+rVV10. The nearest checks against measurements follow, for r²SCAN+rVV10. The tetragonal phase's energy over the monoclinic's at 0 K, against the heats of that change in hot HfO2 and ZrO2: 28% too high on 2 values (mark 30%); the change is 98% off. This missed our marks. Whether the dopants with which one lab found a high remanent polarisation (Y, La, Sr, Ba, Nd, Sm and Er) favour polar over monoclinic HfO2, at 6.25%, more than those with a low one (Al, Ga, In, Mg, Co and Ni): 42 of 42 pairs go the right way. This met our marks. The order within either group wasn't tested. Which way HfO2's phases move with more Y, Sr, Ba, Mg or Ce, against experiment: 5 of 6 go the right way. This met our marks. The wrong one is Mg's."], "members": [{"member": "Al", "r²SCAN+rVV10": -29.1, "r²SCAN": -29.8, "PBEsol": -25.6, "LDA": -40.6, "HSE06": -32.4}, {"member": "Y", "r²SCAN+rVV10": -4.6, "r²SCAN": 1.9, "PBEsol": -5.5, "LDA": -25.1, "HSE06": 1.4}, {"member": "La", "r²SCAN+rVV10": -3.7, "r²SCAN": 0.9, "PBEsol": -6.5, "LDA": -22.8, "HSE06": 1.0}, {"member": "Gd", "r²SCAN+rVV10": -4.8, "r²SCAN": 1.7, "PBEsol": -5.8, "LDA": -24.9, "HSE06": 1.4}], "agreement": {"margin": 2.0, "all methods": {"on_each_member's_sign": {"agree": 1, "disagree": 0, "too_close_to_tell": 3}, "on_each_pair's_order": {"agree": 3, "disagree": 0, "too_close_to_tell": 3}}, "r²SCAN against r²SCAN+rVV10": {"on_each_member's_sign": {"agree": 1, "disagree": 0, "too_close_to_tell": 3}, "on_each_pair's_order": {"agree": 3, "disagree": 0, "too_close_to_tell": 3}, "mean_difference": 4.23, "mean_absolute_difference_as_percent_of_the_mean_size": 43.4, "mean_absolute_difference_in_changes_between_members_as_percent_of_their_mean_size": 30.8}, "PBEsol against r²SCAN+rVV10": {"on_each_member's_sign": {"agree": 4, "disagree": 0}, "on_each_pair's_order": {"agree": 3, "disagree": 0, "too_close_to_tell": 3}, "mean_difference": -0.3, "mean_absolute_difference_as_percent_of_the_mean_size": 19.4, "mean_absolute_difference_in_changes_between_members_as_percent_of_their_mean_size": 24.9}, "LDA against r²SCAN+rVV10": {"on_each_member's_sign": {"agree": 4, "disagree": 0}, "on_each_pair's_order": {"agree": 3, "disagree": 0, "too_close_to_tell": 3}, "mean_difference": -17.8, "mean_absolute_difference_as_percent_of_the_mean_size": 168.7, "mean_absolute_difference_in_changes_between_members_as_percent_of_their_mean_size": 36.6}, "HSE06 against r²SCAN+rVV10": {"on_each_member's_sign": {"agree": 1, "disagree": 0, "too_close_to_tell": 3}, "on_each_pair's_order": {"agree": 3, "disagree": 0, "too_close_to_tell": 3}, "mean_difference": 3.4, "mean_absolute_difference_as_percent_of_the_mean_size": 47.9, "mean_absolute_difference_in_changes_between_members_as_percent_of_their_mean_size": 39.0}}}, {"quantity": "the polar phase's gap, in eV", "methods_and_checks": ["DFT, from structures that the learned potential PET-MAD proposed. Each semilocal functional has its own relaxations, and any other method is a single point on those of r²SCAN+rVV10. The gap counts a defect's level. The nearest checks against measurements follow. The HSE06 gap, against a film of Hf0.5Zr0.5O2: 6% too high on 1 value (mark 10%). This met our marks."], "members": [{"member": "Al", "r²SCAN+rVV10": 1.99, "r²SCAN": 1.97, "PBEsol": 1.76, "LDA": 1.78, "HSE06": 3.48}, {"member": "Y", "r²SCAN+rVV10": 2.05, "r²SCAN": 2.03, "PBEsol": 1.81, "LDA": 1.85, "HSE06": 3.58}, {"member": "La", "r²SCAN+rVV10": 2.36, "r²SCAN": 2.32, "PBEsol": 2.08, "LDA": 2.14, "HSE06": 3.96}, {"member": "Gd", "r²SCAN+rVV10": 2.06, "r²SCAN": 2.04, "PBEsol": 1.83, "LDA": 1.86, "HSE06": 3.6}], "agreement": {"margin": 0.03, "all methods": {"on_each_member's_sign": {"agree": 4, "disagree": 0}, "on_each_pair's_order": {"agree": 5, "disagree": 0, "too_close_to_tell": 1}}, "r²SCAN against r²SCAN+rVV10": {"on_each_member's_sign": {"agree": 4, "disagree": 0}, "on_each_pair's_order": {"agree": 5, "disagree": 0, "too_close_to_tell": 1}, "mean_difference": -0.025, "mean_absolute_difference_as_percent_of_the_mean_size": 1.2, "mean_absolute_difference_in_changes_between_members_as_percent_of_their_mean_size": 5.4}, "PBEsol against r²SCAN+rVV10": {"on_each_member's_sign": {"agree": 4, "disagree": 0}, "on_each_pair's_order": {"agree": 5, "disagree": 0, "too_close_to_tell": 1}, "mean_difference": -0.245, "mean_absolute_difference_as_percent_of_the_mean_size": 11.6, "mean_absolute_difference_in_changes_between_members_as_percent_of_their_mean_size": 14.3}, "LDA against r²SCAN+rVV10": {"on_each_member's_sign": {"agree": 4, "disagree": 0}, "on_each_pair's_order": {"agree": 5, "disagree": 0, "too_close_to_tell": 1}, "mean_difference": -0.207, "mean_absolute_difference_as_percent_of_the_mean_size": 9.8, "mean_absolute_difference_in_changes_between_members_as_percent_of_their_mean_size": 6.3}, "HSE06 against r²SCAN+rVV10": {"on_each_member's_sign": {"agree": 4, "disagree": 0}, "on_each_pair's_order": {"agree": 5, "disagree": 0, "too_close_to_tell": 1}, "mean_difference": 1.54, "mean_absolute_difference_as_percent_of_the_mean_size": 72.8, "mean_absolute_difference_in_changes_between_members_as_percent_of_their_mean_size": 30.4}}}, {"quantity": "the barrier to uniform reversal by the tetragonal structure, in meV per formula unit", "methods_and_checks": ["DFT, from structures that the learned potential PET-MAD proposed. Each semilocal functional has its own relaxations, and any other method is a single point on those of r²SCAN+rVV10. A barrier is its top over the starting state, so it leaves out the larger climb from any lower structure on the way. Barriers have no measured values. The nearest checks against measurements follow, for r²SCAN+rVV10. The steepest slope of a uniform reversal's energy against its polarisation, on the route where it's least, against the coercive fields along c of (111) HfO2 films with Ce, Y or Zr: 7.7 times as large on 5 values (mark 50%). This missed our marks. Films switch by nuclei and moving walls."], "members": [{"member": "Al", "r²SCAN+rVV10": 22.3, "r²SCAN": 18.7, "PBEsol": 22.1, "LDA": 26.3, "HSE06": 16.6}, {"member": "Y", "r²SCAN+rVV10": 31.9, "r²SCAN": 31.6, "PBEsol": 30.4, "LDA": 25.9, "HSE06": 30.0}, {"member": "La", "note": "Its own record lists a doubt. In LDA, the reversed state of the route by the tetragonal structure relaxed to a structure nearer to the tetragonal phase.", "r²SCAN+rVV10": 35.3, "r²SCAN": 33.8, "PBEsol": 31.7, "HSE06": 31.9}, {"member": "Gd", "r²SCAN+rVV10": 31.7, "r²SCAN": 31.6, "PBEsol": 30.2, "LDA": 26.1, "HSE06": 29.8}], "agreement": {"margin": 2.0, "all methods": {"on_each_member's_sign": {"agree": 4, "disagree": 0}, "on_each_pair's_order": {"agree": 1, "disagree": 0, "too_close_to_tell": 5}}, "r²SCAN against r²SCAN+rVV10": {"on_each_member's_sign": {"agree": 4, "disagree": 0}, "on_each_pair's_order": {"agree": 5, "disagree": 0, "too_close_to_tell": 1}, "mean_difference": -1.37, "mean_absolute_difference_as_percent_of_the_mean_size": 4.5, "mean_absolute_difference_in_changes_between_members_as_percent_of_their_mean_size": 29.8}, "PBEsol against r²SCAN+rVV10": {"on_each_member's_sign": {"agree": 4, "disagree": 0}, "on_each_pair's_order": {"agree": 3, "disagree": 0, "too_close_to_tell": 3}, "mean_difference": -1.7, "mean_absolute_difference_as_percent_of_the_mean_size": 5.6, "mean_absolute_difference_in_changes_between_members_as_percent_of_their_mean_size": 26.0}, "HSE06 against r²SCAN+rVV10": {"on_each_member's_sign": {"agree": 4, "disagree": 0}, "on_each_pair's_order": {"agree": 4, "disagree": 0, "too_close_to_tell": 2}, "mean_difference": -3.22, "mean_absolute_difference_as_percent_of_the_mean_size": 10.6, "mean_absolute_difference_in_changes_between_members_as_percent_of_their_mean_size": 32.9}, "LDA against r²SCAN+rVV10": {"on_each_member's_sign": {"agree": 3, "disagree": 0}, "on_each_pair's_order": {"agree": 0, "disagree": 0, "too_close_to_tell": 3}, "mean_difference": -2.53, "mean_absolute_difference_as_percent_of_the_mean_size": 18.2, "mean_absolute_difference_in_changes_between_members_as_percent_of_their_mean_size": 104.2}}}, {"quantity": "the barrier to uniform reversal across the cation planes, in meV per formula unit", "methods_and_checks": ["DFT, from structures that the learned potential PET-MAD proposed. Each semilocal functional has its own relaxations, and any other method is a single point on those of r²SCAN+rVV10. A barrier is its top over the starting state, so it leaves out the larger climb from any lower structure on the way. Barriers have no measured values. The nearest checks against measurements follow, for r²SCAN+rVV10. The steepest slope of a uniform reversal's energy against its polarisation, on the route where it's least, against the coercive fields along c of (111) HfO2 films with Ce, Y or Zr: 7.7 times as large on 5 values (mark 50%). This missed our marks. Films switch by nuclei and moving walls."], "members": [{"member": "Al", "note": "Its own record lists a doubt. In r²SCAN, the reversed state of the route across the cation planes relaxed to a structure nearer to the tetragonal phase.", "r²SCAN+rVV10": 134.0, "PBEsol": 134.7, "LDA": 127.7, "HSE06": 167.7}, {"member": "Y", "r²SCAN+rVV10": 133.0, "r²SCAN": 142.8, "PBEsol": 136.4, "LDA": 136.7, "HSE06": 161.6}, {"member": "La", "r²SCAN+rVV10": 120.8, "r²SCAN": 131.8, "PBEsol": 123.6, "LDA": 122.5, "HSE06": 150.4}, {"member": "Gd", "r²SCAN+rVV10": 129.4, "r²SCAN": 139.3, "PBEsol": 133.1, "LDA": 133.6, "HSE06": 157.3}], "agreement": {"margin": 2.0, "all methods": {"on_each_member's_sign": {"agree": 4, "disagree": 0}, "on_each_pair's_order": {"agree": 4, "disagree": 2}}, "PBEsol against r²SCAN+rVV10": {"on_each_member's_sign": {"agree": 4, "disagree": 0}, "on_each_pair's_order": {"agree": 4, "disagree": 0, "too_close_to_tell": 2}, "mean_difference": 2.65, "mean_absolute_difference_as_percent_of_the_mean_size": 2.0, "mean_absolute_difference_in_changes_between_members_as_percent_of_their_mean_size": 22.2}, "LDA against r²SCAN+rVV10": {"on_each_member's_sign": {"agree": 4, "disagree": 0}, "on_each_pair's_order": {"agree": 4, "disagree": 1, "too_close_to_tell": 1}, "mean_difference": 0.825, "mean_absolute_difference_as_percent_of_the_mean_size": 3.1, "mean_absolute_difference_in_changes_between_members_as_percent_of_their_mean_size": 77.5}, "HSE06 against r²SCAN+rVV10": {"on_each_member's_sign": {"agree": 4, "disagree": 0}, "on_each_pair's_order": {"agree": 5, "disagree": 0, "too_close_to_tell": 1}, "mean_difference": 29.9, "mean_absolute_difference_as_percent_of_the_mean_size": 23.2, "mean_absolute_difference_in_changes_between_members_as_percent_of_their_mean_size": 42.6}, "r²SCAN against r²SCAN+rVV10": {"on_each_member's_sign": {"agree": 3, "disagree": 0}, "on_each_pair's_order": {"agree": 3, "disagree": 0}, "mean_difference": 10.2, "mean_absolute_difference_as_percent_of_the_mean_size": 8.0, "mean_absolute_difference_in_changes_between_members_as_percent_of_their_mean_size": 9.8}}}, {"quantity": "the barrier on the lowest free path found, in meV per formula unit", "methods_and_checks": ["DFT, from structures that the learned potential PET-MAD proposed. Each semilocal functional has its own relaxations, and any other method is a single point on those of r²SCAN+rVV10. A barrier is its top over the starting state, so it leaves out the larger climb from any lower structure on the way. On a free path the rows of atoms needn't reverse in step, so its barrier depends on the cell's size. The main method is r²SCAN+rVV10. The other methods have only the saddle that is highest in the main one. Barriers have no measured values. The nearest checks against measurements follow, for r²SCAN+rVV10. The steepest slope of a uniform reversal's energy against its polarisation, on the route where it's least, against the coercive fields along c of (111) HfO2 films with Ce, Y or Zr: 7.7 times as large on 5 values (mark 50%). This missed our marks. Films switch by nuclei and moving walls."], "members": [{"member": "Al", "note": "Its own record lists a doubt. On the free path HSE06 has only a point at the r²SCAN+rVV10 top, and is much lower there. Its own top may lie elsewhere on that path and be higher.", "r²SCAN+rVV10": 17.6, "r²SCAN": 14.9, "PBEsol": 16.2, "LDA": 18.5, "HSE06": 12.3}, {"member": "Y", "r²SCAN+rVV10": 27.6, "r²SCAN": 26.7, "PBEsol": 26.7, "LDA": 25.5, "HSE06": 25.7}, {"member": "La", "note": "Its own record lists a doubt. r²SCAN+rVV10 found no saddle near the free path's top, which was only relaxed across PET-MAD's path, and wasn't relaxed in other functionals.", "r²SCAN+rVV10": 26.5, "HSE06": 25.6}, {"member": "Gd", "r²SCAN+rVV10": 27.4, "r²SCAN": 26.3, "PBEsol": 26.3, "LDA": 25.7, "HSE06": 25.2}], "agreement": {"margin": 2.0, "all methods": {"on_each_member's_sign": {"agree": 4, "disagree": 0}, "on_each_pair's_order": {"agree": 3, "disagree": 0, "too_close_to_tell": 3}}, "HSE06 against r²SCAN+rVV10": {"on_each_member's_sign": {"agree": 4, "disagree": 0}, "on_each_pair's_order": {"agree": 3, "disagree": 0, "too_close_to_tell": 3}, "mean_difference": -2.58, "mean_absolute_difference_as_percent_of_the_mean_size": 10.4, "mean_absolute_difference_in_changes_between_members_as_percent_of_their_mean_size": 43.7}, "r²SCAN against r²SCAN+rVV10": {"on_each_member's_sign": {"agree": 3, "disagree": 0}, "on_each_pair's_order": {"agree": 2, "disagree": 0, "too_close_to_tell": 1}, "mean_difference": -1.57, "mean_absolute_difference_as_percent_of_the_mean_size": 6.5, "mean_absolute_difference_in_changes_between_members_as_percent_of_their_mean_size": 18.0}, "PBEsol against r²SCAN+rVV10": {"on_each_member's_sign": {"agree": 3, "disagree": 0}, "on_each_pair's_order": {"agree": 2, "disagree": 0, "too_close_to_tell": 1}, "mean_difference": -1.13, "mean_absolute_difference_as_percent_of_the_mean_size": 4.7, "mean_absolute_difference_in_changes_between_members_as_percent_of_their_mean_size": 5.0}, "LDA against r²SCAN+rVV10": {"on_each_member's_sign": {"agree": 3, "disagree": 0}, "on_each_pair's_order": {"agree": 2, "disagree": 0, "too_close_to_tell": 1}, "mean_difference": -0.967, "mean_absolute_difference_as_percent_of_the_mean_size": 6.5, "mean_absolute_difference_in_changes_between_members_as_percent_of_their_mean_size": 30.0}}}, {"quantity": "the polarisation that reverses by the tetragonal structure, in μC/cm²", "methods_and_checks": ["DFT, from structures that the learned potential PET-MAD proposed. Each semilocal functional has its own relaxations, and any other method is a single point on those of r²SCAN+rVV10. The nearest checks against measurements follow, for r²SCAN+rVV10. The polarisation by the tetragonal route, against spontaneous ones inferred from Y-doped HfO2 films: 12% off on 3 values (mark 20%). This met our marks. That polarisation, against √3 times the remanent one of (111) HfO2 films with Ce, Y or Zr: 2.1 times as large on 5 values (mark 20%); the changes are 46% off; 2 of 2 go the right way. This missed our marks. A remanent value counts only the part of a film that is polar and switches."], "members": [{"member": "Al", "r²SCAN+rVV10": 43.5, "r²SCAN": 41.2, "PBEsol": 44.5, "LDA": 46.6}, {"member": "Y", "r²SCAN+rVV10": 45.4, "r²SCAN": 43.8, "PBEsol": 46.1, "LDA": 45.5}, {"member": "La", "note": "Its own record lists a doubt. In LDA, the reversed state of the route by the tetragonal structure relaxed to a structure nearer to the tetragonal phase.", "r²SCAN+rVV10": 44.4, "r²SCAN": 42.5, "PBEsol": 44.7}, {"member": "Gd", "r²SCAN+rVV10": 44.1, "r²SCAN": 42.8, "PBEsol": 45.0, "LDA": 44.5}], "agreement": {"margin": 0.3, "all methods": {"on_each_member's_sign": {"agree": 4, "disagree": 0}, "on_each_pair's_order": {"agree": 2, "disagree": 2, "too_close_to_tell": 2}}, "r²SCAN against r²SCAN+rVV10": {"on_each_member's_sign": {"agree": 4, "disagree": 0}, "on_each_pair's_order": {"agree": 5, "disagree": 0, "too_close_to_tell": 1}, "mean_difference": -1.78, "mean_absolute_difference_as_percent_of_the_mean_size": 4.0, "mean_absolute_difference_in_changes_between_members_as_percent_of_their_mean_size": 55.0}, "PBEsol against r²SCAN+rVV10": {"on_each_member's_sign": {"agree": 4, "disagree": 0}, "on_each_pair's_order": {"agree": 4, "disagree": 0, "too_close_to_tell": 2}, "mean_difference": 0.725, "mean_absolute_difference_as_percent_of_the_mean_size": 1.6, "mean_absolute_difference_in_changes_between_members_as_percent_of_their_mean_size": 38.3}, "LDA against r²SCAN+rVV10": {"on_each_member's_sign": {"agree": 3, "disagree": 0}, "on_each_pair's_order": {"agree": 1, "disagree": 2}, "mean_difference": 1.2, "mean_absolute_difference_as_percent_of_the_mean_size": 2.7, "mean_absolute_difference_in_changes_between_members_as_percent_of_their_mean_size": 157.9}}}, {"quantity": "the polarisation that reverses across the cation planes, in μC/cm²", "methods_and_checks": ["DFT, from structures that the learned potential PET-MAD proposed. Each semilocal functional has its own relaxations, and any other method is a single point on those of r²SCAN+rVV10. The nearest checks against measurements follow, for r²SCAN+rVV10. The polarisation by the tetragonal route, against spontaneous ones inferred from Y-doped HfO2 films: 12% off on 3 values (mark 20%). This met our marks. That polarisation, against √3 times the remanent one of (111) HfO2 films with Ce, Y or Zr: 2.1 times as large on 5 values (mark 20%); the changes are 46% off; 2 of 2 go the right way. This missed our marks. A remanent value counts only the part of a film that is polar and switches."], "members": [{"member": "Al", "note": "Its own record lists a doubt. In r²SCAN, the reversed state of the route across the cation planes relaxed to a structure nearer to the tetragonal phase.", "r²SCAN+rVV10": 77.7, "PBEsol": 76.8, "LDA": 76.3}, {"member": "Y", "r²SCAN+rVV10": 68.1, "r²SCAN": 69.4, "PBEsol": 68.3, "LDA": 68.6}, {"member": "La", "r²SCAN+rVV10": 68.2, "r²SCAN": 69.4, "PBEsol": 68.7, "LDA": 69.3}, {"member": "Gd", "r²SCAN+rVV10": 68.1, "r²SCAN": 69.4, "PBEsol": 68.2, "LDA": 68.6}], "agreement": {"margin": 0.3, "all methods": {"on_each_member's_sign": {"agree": 4, "disagree": 0}, "on_each_pair's_order": {"agree": 3, "disagree": 0, "too_close_to_tell": 3}}, "PBEsol against r²SCAN+rVV10": {"on_each_member's_sign": {"agree": 4, "disagree": 0}, "on_each_pair's_order": {"agree": 3, "disagree": 0, "too_close_to_tell": 3}, "mean_difference": -0.025, "mean_absolute_difference_as_percent_of_the_mean_size": 0.6, "mean_absolute_difference_in_changes_between_members_as_percent_of_their_mean_size": 14.9}, "LDA against r²SCAN+rVV10": {"on_each_member's_sign": {"agree": 4, "disagree": 0}, "on_each_pair's_order": {"agree": 3, "disagree": 0, "too_close_to_tell": 3}, "mean_difference": 0.175, "mean_absolute_difference_as_percent_of_the_mean_size": 1.2, "mean_absolute_difference_in_changes_between_members_as_percent_of_their_mean_size": 26.0}, "r²SCAN against r²SCAN+rVV10": {"on_each_member's_sign": {"agree": 3, "disagree": 0}, "on_each_pair's_order": {"agree": 0, "disagree": 0, "too_close_to_tell": 3}, "mean_difference": 1.27, "mean_absolute_difference_as_percent_of_the_mean_size": 1.9, "mean_absolute_difference_in_changes_between_members_as_percent_of_their_mean_size": null}}}]}